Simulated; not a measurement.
{"formula": "EuAu2Si2", "space_group": "I4/mmm", "property": "relaxed structure and formation energy", "method": {"name": "r²SCAN", "program": "our DFT code", "known_error": "On alloys and other crystals with few anions or none in our tests, it missed measured formation enthalpies by 0.05 eV per atom and volumes by 1.5% on average. Its competing phases and elements may have used one too. Put on one zero, their energies agreed within 0.13 meV per atom in nine of ten, but about one magnetic run in fifty ended in another state."}, "notes": ["A learned potential took the relaxation's first steps, and DFT finished it. No distortion of lower symmetry was looked for, except any that an order of spins or orbitals brings, so the crystal may be unstable against one.", "The values with spin–orbit coupling rest on a further run, with no atom moved and the spins started along c. All the others leave it out. In our tests on six compounds, our DFT code and VASP differed by 0.01 eV per atom on average in the coupling's effect on the formation energy.", "The hull is built from a list of measured and predicted phases of these elements, in the same method. Most of those were relaxed by a learned potential and then loosely by DFT, which in a few left the potential's cell as it was.", "In our tests the cohesive energies of 22 transition metals missed by 0.4 eV per atom on average, and a compound carries its elements' errors in proportion.", "The states at the Fermi level are averaged over about 0.1 eV.", "The formation energy is relative to distorted bcc Eu (antiferromagnetic in r²SCAN), fcc Au and diamond Si.", "Our list of phases has no other structure of this formula, so none was compared.", "r²SCAN puts Eu's filled 4f levels too high, which narrows the gap of a compound of divalent Eu or closes it, and its volume can be 5% too small.", "r²SCAN can choose the wrong magnetic order in a metal."], "values": {"formation_energy_eV_per_atom": -0.584, "energy_above_hull_meV_per_atom": 0, "cohesive_energy_eV_per_atom": 4.26, "band_gap_eV": 0.0, "states_at_fermi_level_per_eV_per_atom": 0.47, "unenhanced_sommerfeld_coefficient_mJ_per_K2_per_mol_of_atoms": 1.11, "density_g_per_cm3": 10.41, "volume_Å3_per_atom": 19.21, "magnetic_order": "antiferromagnetic", "kind_of_order_is_decided_in_this_method": true, "net_moment_μB_per_formula_unit": 0.0, "formation_energy_with_spin_orbit_eV_per_atom": -0.607, "band_gap_with_spin_orbit_eV": 0.0, "states_at_fermi_level_with_spin_orbit_per_eV_per_atom": 0.58, "dimensions_of_bonding": 3, "is_polar": false, "nearest_neighbours_Å": {"Si–Si": 2.33, "Au–Si": 2.57, "Eu–Si": 3.29}, "neighbours": {"Eu": "8 Si at 3.29 Å and 8 Au at 3.34 Å [2 more Si at 3.90 Å]", "Au": "4 Si at 2.57 Å, 4 Au at 3.08 Å and 4 Eu at 3.34 Å", "Si": "1 Si at 2.33 Å, 4 Au at 2.57 Å and 4 Eu at 3.29 Å [1 more Eu at 3.90 Å]"}, "lowest_mixture_of_other_formulas": [{"formula": "EuAu3Si", "space_group": "P4/nmm", "share_of_atoms": 0.6, "formation_energy_eV_per_atom": -0.611, "structure_is_by_analogy": true}, {"formula": "Eu2AuSi3", "space_group": "Fmmm", "share_of_atoms": 0.24, "formation_energy_eV_per_atom": -0.758, "structure_is_by_analogy": true}, {"formula": "Si", "share_of_atoms": 0.16}], "energy_above_that_mixture_meV_per_atom": -35}, "measured": ["Measured at an unlisted temperature: a = 4.352 Å and c = 10.110 Å (Mayer et al., Journal of the Less Common Metals, 1973; COD 1510396). The relaxed volume is 0.3% larger. In the measured cell, the relaxed fractional coordinates put every atom within 0.06 Å of its measured place. One Si atom's nearest Si in the measured crystal lies at 2.22 Å, and in the relaxed one those two lie 2.33 Å apart. Either the calculation or the measurement may be at fault, since published coordinates are often much less sure than the cell.", "The measured magnetic order is antiferromagnetic, by Mössbauer spectroscopy, at low temperature (quoted by Bi et al., arXiv:1203.3387, 2012).", "The measured Néel temperature is 6.5 K, by Mössbauer spectroscopy (quoted by Bi et al., arXiv:1203.3387, 2012).", "A real order can be non-collinear, or repeat over a longer distance than any of the few arrangements that are calculated.", "Measured: volume 19.26 Å³/atom (diffraction)."], "structure": {"cell": {"a": 4.353, "c": 10.139}, "sites": [["Eu", "2a", 0, 0, 0], ["Au", "4d", 0, 0.5, 0.25], ["Si", "4e", 0, 0, 0.385]], "relaxed_in": "r²SCAN", "before_relaxation": {"source": "a measured one from the Crystallography Open Database", "space_group": "I4/mmm", "cell": {"a": 4.352, "c": 10.11}, "sites": [["Eu", "2a", 0, 0, 0], ["Au", "4d", 0, 0.5, 0.25], ["Si", "4e", 0, 0, 0.39]]}}, "notes_on_the_results": {"notes": ["The relaxed crystal is itself among the listed phases, one from the Materials Project, and the Materials Project or the COD lists a sample in its space group."]}, "run_times": {"relaxation_and_ground_state": ["Our DFT code, r²SCAN single point, 6 runs (spin-polarised): from 9 s (5 atoms, 5×5×5 k-mesh) to 28 s (10 atoms, 256 k-points, light settings) on 4 vCPUs (AMD EPYC), summing to 1.8 min.", "Our DFT code, r²SCAN single point, 2 runs (10 atoms, spin-polarised): 11 s (256 k-points, light settings) and 18 s (512 k-points) on 16 vCPUs (AMD EPYC).", "Our DFT code, r²SCAN relaxation (5 atoms, 400 k-points, spin-polarised, 6 steps): 20 s on 4 vCPUs (AMD EPYC).", "Our DFT code, r²SCAN relaxation, 3 runs (spin-polarised, 5 steps): from 11 s (5 atoms, 1,024 k-points) to 39 s (10 atoms, 512 k-points) on 16 vCPUs (AMD EPYC), summing to 62 s.", "Our DFT code, r²SCAN single point with band energies (10 atoms, 512 k-points, bands at 314 k-points, spin-polarised): 42 s on 16 vCPUs (AMD EPYC).", "Our DFT code, r²SCAN single point with density of states (10 atoms, 98 k-points, 784-point k-mesh for the density of states, spin-polarised): 20 s on 16 vCPUs (AMD EPYC).", "Our DFT code, r²SCAN+SOC single point with density of states (10 atoms, 98 k-points, 784-point k-mesh for the density of states): 3.8 min on 16 vCPUs (AMD EPYC).", "Together these used 1.8 vCPU-hours."]}}